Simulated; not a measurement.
{"formula": "ZnBeSe2", "space_group": "Pmn2_1", "property": "lattice thermal conductivity", "of": {"temperature_K": 300}, "method": {"name": "the phonons' Boltzmann equation with three-phonon, four-phonon and isotope scattering, and wave-like tunnelling between branches, on forces from r²SCAN", "program": "The DFT code, phono3py 4.13 and FourPhonon 1.3, with our own scripts for the force constants", "known_error": "In our test of r²SCAN near 300 K on 44 crystals that are bonded in three dimensions, it lay typically 13% above single crystals' measured values and 50% above polycrystals', and one in ten was off by a factor of 2."}, "notes": ["Zn and Be are ordered here on sites with like surroundings, over which a real sample may mix them at random. The conductivity is the ordered model's. Scattering by disorder is left out, so the disordered alloy's may be several times lower, above all where it mixes unlike masses.", "The conductivity is a mean over directions, for the perfect lattice as it is at 0 K, whether or not that survives to this temperature.", "The force constants were fitted to the forces in 178 randomly displaced supercells, with Born charges found by perturbation theory with r²SCAN.", "The strongest bonds set the cubic forces' share, which says little of a loosely held atom.", "The carriers' medians are weighted by the heat that each mode carries, and that of the free path needn't be the product of the other two. These medians follow whichever modes still carry the heat, so more scattering can raise them.", "Branches are counted from the lowest at each wavevector.", "The phonons' mesh has 1,377 wavevectors, and a listed mode's share of the heat is that of all its equivalent wavevectors together. The modes nearest Γ also stand for the longer waves that the mesh misses, so their shares, and those of the lowest frequencies, depend on the mesh.", "The grains' walls are taken to scatter every phonon. The values by axis within one grain include tunnelling.", "An element's sites are numbered in the order in which the structure lists them.", "Wavevectors q are in the reciprocal axes of the conventional cell.", "The remaining notes are on the crystal's structure and ground state.", "The gap in r²SCAN is typically 20 to 30% too narrow, by our tests."], "structure": {"cell": {"a": 3.807, "b": 6.664, "c": 6.265}, "sites": [["Zn", "2a", 0, 0.0917, 0], ["Be", "2a", 0, 0.4218, 0.4977], ["Se", "2a", 0, 0.105, 0.3867], ["Se", "2a", 0, 0.435, 0.8619]], "relaxed_in": "r²SCAN", "starting_structure": "a calculated one from the Alexandria database"}, "values": {"conductivity_W_per_m_K": 18, "conductivity_by_axis_W_per_m_K": {"a": 21, "b": 15, "c": 17}, "isotopically_pure_conductivity_W_per_m_K": 19, "conductivity_in_100_nm_grains_W_per_m_K": 8.1, "conductivity_by_axis_within_one_100_nm_grain_W_per_m_K": {"a": 10, "b": 6.7, "c": 7.4}, "frequency_below_which_heat_is_carried_in_100_nm_grains_cm-1": {"50%": 79, "90%": 158}, "percent_of_heat_by_the_lowest_three_branches_in_100_nm_grains": 50, "lattice_thermal_diffusivity_mm2_per_s": 9.8, "isochoric_heat_capacity_MJ_per_m3_K": 1.84, "heat_carriers": {"median_free_path_nm": 140, "median_speed_km_per_s": 2.4, "median_lifetime_ps": 51, "percent_of_heat_capacity_that_carries_half_the_heat": 1.1}, "frequency_below_which_heat_is_carried_cm-1": {"50%": 51, "90%": 133}, "percent_of_heat_by_frequency_cm-1": {"0 to 20": 9, "20 to 40": 30, "40 to 60": 20, "60 to 80": 16, "80 to 100": 8, "100 to 120": 4, "120 to 140": 5, "140 to 160": 4, "over 160": 5}, "percent_of_heat_by_branch": {"1": 26, "2": 25, "3": 22, "4": 5, "5": 4, "6": 3, "7 to 24": 15}, "modes_that_carry_the_most_heat": [{"branch": 3, "at": "q = (1/17, 0, 0)", "equivalent_wavevectors": 2, "frequency_cm-1": 26, "speed_km_per_s": 4.9, "lifetime_ps": 320, "percent_of_heat": 2.8}, {"branch": 3, "at": "q = (1/17, 0, 1/9)", "equivalent_wavevectors": 4, "frequency_cm-1": 37, "speed_km_per_s": 4.6, "lifetime_ps": 160, "percent_of_heat": 2.3}, {"branch": 1, "at": "q = (1/17, 0, 0)", "equivalent_wavevectors": 2, "frequency_cm-1": 13, "speed_km_per_s": 2.5, "lifetime_ps": 970, "percent_of_heat": 2.2}, {"branch": 3, "at": "q = (0, 0, 1/9)", "equivalent_wavevectors": 2, "frequency_cm-1": 32, "speed_km_per_s": 5.3, "lifetime_ps": 150, "percent_of_heat": 1.9}, {"branch": 3, "at": "q = (1/17, 1/9, 1/9)", "equivalent_wavevectors": 8, "frequency_cm-1": 47, "speed_km_per_s": 4.6, "lifetime_ps": 69, "percent_of_heat": 1.8}, {"branch": 3, "at": "q = (0, 1/9, 1/9)", "equivalent_wavevectors": 4, "frequency_cm-1": 40, "speed_km_per_s": 4.8, "lifetime_ps": 110, "percent_of_heat": 1.8}, {"branch": 2, "at": "q = (0, 0, 1/9)", "equivalent_wavevectors": 2, "frequency_cm-1": 16, "speed_km_per_s": 2.6, "lifetime_ps": 580, "percent_of_heat": 1.7}, {"branch": 1, "at": "q = (0, 0, 1/9)", "equivalent_wavevectors": 2, "frequency_cm-1": 15, "speed_km_per_s": 2.4, "lifetime_ps": 630, "percent_of_heat": 1.6}], "heat_capacity_weighted_anharmonic_linewidth_percent_of_frequency": 0.66, "cubic_forces_at_classical_thermal_displacements_percent_of_harmonic": 19, "four_phonon_percent_of_heat_carrying_phonons_scattering": 9, "tunnelling_percent_of_conductivity": 0}, "ground_state": {"method": "r²SCAN", "program": "dft", "energy_above_hull_meV_per_atom": 33, "magnetic_order": "none"}, "notes_on_the_results": {"notes": ["The conductivity would be 11% higher without four-phonon scattering, and 2% lower in the relaxation-time approximation.", "Our own correction for the longest sound waves, which phono3py's mesh samples poorly, gives 12% of the conductivity.", "By the fitted force constants, the lowest optical mode at Γ is 61 cm⁻¹, moving the atoms mostly along a, with 51% of its kinetic energy on Zn and 49% on Se (44% on Se1); and the lowest mode of the waves that double the cell, at q = (0, 1/2, 0), is 50 cm⁻¹, moving the atoms mostly along a, with 50% of its kinetic energy on Se (50% on Se1) and 49% on Zn. A mode can be low because its atoms are heavy, so these shares needn't show which atom is held most loosely.", "A separate calculation of its harmonic spectrum, by frozen waves, found no imaginary mode at its own wavevectors."]}, "run_times": {"this_property": ["Drawing of randomly displaced supercells: 1 s on 4 vCPUs (AMD EPYC).", "r²SCAN single point, 100 runs: from 12 s (24 atoms, 15 k-points) to 26 s (32 atoms, 12 k-points) on 4 vCPUs (AMD EPYC), summing to 34 min.", "r²SCAN single point, 82 runs: from 7 s (32 atoms, 15 k-points) to 27 s (40 atoms, 3×3×3 k-mesh) on 16 vCPUs, summing to 15 min.", "r²SCAN DFPT permittivity and Born charges with their ground state (8 atoms, 90 k-points, further k-points of its own for the field's response): 22 s on 16 vCPUs (AMD EPYC).", "phono3py and FourPhonon, phonon Boltzmann transport with three-phonon scattering and randomly sampled four-phonon processes, after a fit of force constants to given forces (8 atoms, 1,377 three-phonon q-points): 4.2 min on 16 vCPUs (Intel Xeon).", "Together these used 7.4 vCPU-hours."]}}